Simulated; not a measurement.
{"formula": "Ni3Ga2Te2", "space_group": "R-3m", "property": "magnetic moments under pressure", "method": {"name": "r²SCAN, from cells of slightly less and more volume with the shape and atoms relaxed, at 0 K", "program": "dft", "known_error": "In our tests of r²SCAN on three strongly magnetic metals, the net moment's fall with pressure was within 12% of the measured one in two of them, but three times too small in YFe₂, and in 29 crystals whose d ln m/d ln V was 1 or more, another meta-GGA found no magnetic order in half, and typically differed by a factor of two in the rest."}, "notes": ["The values leave out spin–orbit coupling."], "caution": "The crystal's structure or ground state is in some doubt; see the notes after the results.", "values": {"log_moment_slope_with_log_volume": 4.35, "hydrostatic_bulk_modulus_GPa": 22.9}, "structure": {"cell": {"a": 4.924, "c": 20.271}, "sites": [["Ni", "9d", 0.5, 0, 0.5], ["Ga", "3a", 0, 0, 0], ["Ga", "3b", 0, 0, 0.5], ["Te", "6c", 0, 0, 0.2681]], "relaxed_in": "r²SCAN", "starting_structure": "a guess, made by putting other elements into a known structure and scaling its cell"}, "ground_state": {"method": "r²SCAN", "program": "dft", "energy_above_hull_meV_per_atom": 300, "magnetic_order": "antiferromagnetic"}, "notes_on_the_results": {"notes": ["With 2% less and more volume (steps of 0.02 in ln V), and the shape and atoms relaxed, in the same magnetic order, the pressure changes by +0.46 and −0.45 GPa, which is a bulk modulus of 22.9 GPa. Each 1% of volume changes a by −0.01% and c by 1.03%.", "The integral of the spin density's size, which is 0.17 μB per atom, changes by −8.86% when squeezed and by +8.53% when stretched, so d ln m/d ln V is 4.35.", "The remaining notes are on the crystal's structure and ground state.", "The crystal's relaxation moved far from the starting structure.", "Only some starts reach its moments, and DFT often gives such a metal moments that the real one lacks, so this one's may not be real."]}, "run_times": {"this_property": ["r²SCAN relaxation in a fixed cell, 7 runs (14 atoms, 392 k-points, spin-polarised): from 9 s (1 step) to 44 s (2 steps) on 16 vCPUs, summing to 3.1 min."]}}